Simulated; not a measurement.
{"formula": "Ca2La3Rh2", "space_group": "C2/m", "property": "relaxed structure and formation energy", "method": {"name": "r²SCAN", "program": "dft", "known_error": "On alloys and other crystals with few anions or none in our tests, it missed measured formation enthalpies by 0.05 eV per atom and volumes by 1.5% on average. Its competing phases and elements may have used any of our builds. Put on one zero, their energies agreed within 0.13 meV per atom in nine of ten, but about one magnetic run in fifty ended in another state."}, "notes": ["A learned potential took the relaxation's first steps, and DFT finished it. No distortion of lower symmetry was looked for, except any that an order of spins or orbitals brings, so the crystal may be unstable against one.", "The hull is built from a list of measured and predicted phases of these elements, in the same method. Most of those were relaxed by a learned potential and then loosely by DFT, which in a few left the potential's cell as it was.", "In our tests the cohesive energies of 22 transition metals missed by 0.4 eV per atom on average, and a compound carries its elements' errors in proportion.", "The states at the Fermi level are averaged over about 0.1 eV.", "A label such as La1 counts that element's sites, in the structure's order.", "The formation energy is relative to fcc Ca, double hcp La and fcc Rh.", "Our list of phases has no other structure of this formula, so none was compared."], "values": {"formation_energy_eV_per_atom": -0.47, "energy_above_hull_meV_per_atom": 30, "cohesive_energy_eV_per_atom": 4.3, "band_gap_eV": 0.0, "states_at_fermi_level_per_eV_per_atom": 0.63, "unenhanced_sommerfeld_coefficient_mJ_per_K2_per_mol_of_atoms": 1.48, "density_g_per_cm3": 5.47, "volume_Å3_per_atom": 30.47, "magnetic_order": "none", "dimensions_of_bonding": 3, "is_polar": false, "nearest_neighbours_Å": {"La–Rh": 2.85, "Ca–Rh": 3.06}, "neighbours": {"Ca": "2 Rh at 3.06 Å (81° apart), 5 La (1 at 3.66, 2 at 3.82 and 2 at 3.90 Å) and 4 Ca (2 at 3.80 and 2 at 3.95 Å)", "La1": "4 Rh at 3.09 Å, 4 La (2 at 3.60 and 2 at 3.95 Å) and 2 Ca at 3.66 Å", "La2": "3 Rh (2 at 2.85 and 1 at 2.95 Å), 6 La at 3.60 to 3.95 Å and 4 Ca (2 at 3.82 and 2 at 3.90 Å)", "Rh": "5 La (2 at 2.85, 1 at 2.95 and 2 at 3.09 Å) and 2 Ca at 3.06 Å"}, "shortest_distances_of_other_pairs_Å": {"Rh–Rh": 3.95}, "lowest_mixture_of_other_formulas": [{"formula": "La5Rh3", "space_group": "P-1", "share_of_atoms": 0.381, "formation_energy_eV_per_atom": -0.67, "structure_is_from": "Alexandria"}, {"formula": "La4Rh3", "space_group": "I-43d", "share_of_atoms": 0.333, "formation_energy_eV_per_atom": -0.736, "structure_is_from": "the Materials Project"}, {"formula": "Ca", "share_of_atoms": 0.286}], "energy_above_that_mixture_meV_per_atom": 30}, "structure": {"cell": {"a": 12.95, "b": 3.954, "c": 9.496, "beta": 118.68}, "sites": [["Ca", "4i", 0.3222, 0, 0.1944], ["La", "2a", 0, 0, 0], ["La", "4i", 0.1162, 0, 0.4285], ["Rh", "4i", 0.331, 0, 0.7429]], "relaxed_in": "r²SCAN", "before_relaxation": {"source": "a calculated one from the Alexandria database", "space_group": "C2/m", "cell": {"a": 12.896, "b": 3.963, "c": 9.42, "beta": 118.06}, "sites": [["Ca", "4i", 0.3254, 0, 0.1921], ["La", "2a", 0, 0, 0], ["La", "4i", 0.1165, 0, 0.4308], ["Rh", "4i", 0.3304, 0, 0.7469]]}}, "notes_on_the_results": {"notes": ["The relaxed crystal is itself among the listed phases, one from Alexandria.", "No lower state came from starting with parallel spins."]}, "run_times": {"relaxation_and_ground_state": ["The learned potential PET-MAD, first guess at the structure, which DFT may not use (7 atoms): 22 s on 4 vCPUs (AMD EPYC).", "r²SCAN single point, 4 runs (7 atoms): from 14 s (144 k-points, light settings) to 26 s (144 k-points, spin-polarised, light settings) on 4 vCPUs (AMD EPYC), summing to 87 s.", "r²SCAN single point (7 atoms, 432 k-points): 11 s on 16 vCPUs (AMD EPYC).", "r²SCAN relaxation (7 atoms, 200 k-points, 7 steps): 15 s on 16 vCPUs (AMD EPYC).", "r²SCAN single point with band energies (7 atoms, 240 k-points, bands at 315 k-points): 13 s on 16 vCPUs (AMD EPYC).", "Together these used 18 vCPU-minutes."]}}